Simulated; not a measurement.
{"formula": "Pt3Se2", "space_group": "R32", "property": "optical response and colour of a metal", "method": {"name": "r²SCAN", "program": "dft", "known_error": "In our tests on 21 metals, its reflectance near 633 nm missed the measured one by 4 percentage points in the median, but by 19 to 28 in copper, TiN and AuAl₂, and in an earlier test by 38 in VN."}, "notes": ["The spectrum is that of independent particles, without local fields or spin–orbit coupling. The free electrons' damping isn't calculated, but taken as 0.1 eV. The transitions between bands are smeared by 0.1 eV, and their lifetimes, which would smooth peaks and dips, are left out.", "A reflectance is a flat surface's at normal incidence, and the colour is that of its mirror reflection in daylight. They and ε are means over polarisations. The film is free-standing and has that mean ε, and the sunlight is AM1.5G. The sphere is far smaller than the wavelength, and a value for a range is a mean over photon energy. The dip is the lowest clear local minimum from 390 to 750 nm, and its place is only rough.", "The lowest plasmon is taken as the first energy at which ε₁ rises through zero with an ε₂ under 2, or under 5 if that zero is sharp. The strongest peak of energy loss can lie far higher. Over 8 eV ε₁ often grazes zero, so the plasmon can be many eV wide, and another zero could have counted. Its energy hasn't been tested against measurement."], "values": {"unscreened_plasma_energy_of_free_electrons_eV": 3.48, "least_unscreened_plasma_energy_over_polarisations_eV": 3.3, "polarisation_of_plasmon_and_onset": "along c", "lowest_plasmon_eV": 16.04, "interband_onset_eV": null, "reflectance_percent": {"450 nm": 51, "550 nm": 53, "633 nm": 59, "650 nm": 59}, "permittivity_at_633_nm": {"ε1": -5.3, "ε2": 21}, "dip_in_reflectance": {"wavelength_nm": 550, "reflectance_percent": 53}, "interband_ε2": {"0.5 eV": 19, "0.75 eV": 39, "1 eV": 58, "1.25 eV": 41, "1.5 eV": 35, "2 eV": 20, "3 eV": 9.9, "5 eV": 6.8}, "plasmonic_quality_−ε1/ε2_at_633_nm": 0.25, "colour_CIELAB": {"L*": 79, "a*": 1, "b*": 4, "C*": 4}, "sunlight_absorbed_by_an_opaque_piece_percent": 41, "daylight_through_a_10_nm_film_percent": 25, "width_of_hyperbolic_range_eV": 0.0, "absorption_of_a_small_sphere_in_water_um2_per_um3": {"400 to 700 nm": 18, "700 to 1350 nm": 4.0}, "mean_interband_ε2_from_800_to_2500_nm": 41}, "structure": {"cell": {"a": 6.442, "c": 7.856}, "sites": [["Pt", "9d", 0.2488, 0, 0], ["Se", "6c", 0, 0, 0.2644]], "relaxed_in": "r²SCAN", "starting_structure": "a calculated one from the Alexandria database"}, "ground_state": {"method": "r²SCAN", "program": "dft", "energy_above_hull_meV_per_atom": 242, "magnetic_order": "none"}, "notes_on_the_results": {"notes": ["The free electrons' plasma energy is 3.48 eV (3.3 across c and 3.8 along c). The plasmon is given for light polarised along c, where the crystal conducts best. That polarisation's ε₁ first rises through zero at 0.57 eV, but with an ε₂ of 18 that is too damped to count as a plasmon. The lowest zero that is sharp, or has little loss, is the plasmon at 16.04 eV.", "Up to 8 eV, the mean ε₂ of the transitions between bands has local peaks of 59 at 1.0 eV and 7.1 at 6.8 eV. For light polarised along c, the ε₂ of the transitions between bands is already over 1 at 0.3 eV, the lowest energy that is looked at, so no onset is given. A clear window, in which it stays under 1 just above the plasmon, is looked for only where the plasmon lies under 5 eV.", "At 633 nm, by axis, ε is −7.9 + 22i across c and 0.00 + 18i along c. Depending on the polarisation, it reflects 63% across c and 52% along c, a contrast of 10 points by the unrounded values.", "The absorption of a small sphere of it in water has no strong, clear peak between 0.5 and 5 eV, but rises to 59 μm² per μm³ by 5 eV. The sphere's plasmon needs ε₁ near −3.5 and a small ε₂.", "From 6.77 eV to 8 eV, the highest that is looked at, ε₁ is negative for one polarisation and positive for another, and that is the widest of several such stretches. But to count as hyperbolic it has to be larger in size than ε₂ in both, and no such range is 0.05 eV wide. Within that stretch it comes nearest at 7.24 eV, where ε is −0.94 + 5.6i across c and 1.3 + 5.7i along c."]}, "run_times": {"this_property": ["r²SCAN single point with independent-particle optics (5 atoms, 686 k-points, 88 bands, k·p interpolation between the k-points): 71 s on 4 vCPUs (AMD EPYC)."]}}